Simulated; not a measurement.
{"series": "Binding of L, with a charge of −2, to give Ce(III) with 1 × L, at a net charge of +1", "what_changes": "the ligand L", "about": "These values are gathered from the members' own records, and the series may have further members that aren't given here. A pair of members is compared in the methods that have both. The methods disagree on it if two put it in opposite orders, each by more than any stated margin, and it's otherwise too close to tell if one is within that margin. Signs are counted likewise. A percentage is null where the mean size is within the margin. Agreement between methods doesn't show that they're right.", "quantities": [{"quantity": "log₁₀ K of binding, with 12 outer waters", "methods_and_checks": ["Single points in def2-TZVPD and SMD water, with any CCSD(T) in a local approximation (DLPNO) and near its basis limit, on B3LYP-D4's structures and vibrations of the lowest forms that a learned potential proposed, at 25 °C. Any CCSD(T) has ωB97M-V's outer waters. All methods share their arrangements, which scatter by about 6 kJ/mol a solute, so small differences between members may be chance. Against 553 binding constants that were measured, or follow from measured constants, ωB97M-V's values with 12 outer waters were 2.5 powers of ten off on average (50% of their mean size), with a mean error of +1.8. The other methods' average misses were: PBE0-D3(BJ) 3.3, r²SCAN-D4 2.9, CCSD(T) 2.5 (on 131). Between like-charged cases that differ only in the ion or the ligand, the 2741 changes were off by 67% of their measured mean size, and 92% of the 1754 of a power of ten or more had the right sign. Within one oxidation state, the 2708 changes were off by 67% of their measured mean size, and 92% of the 1736 of a power of ten or more had the right sign. The check of ωB97M-V, whose marks were 2 powers of ten, 50% and 85%, was missed."], "members": [{"member": "1-hydroxyethane-1,1-diphosphonate, as C₂H₆O₇P₂²⁻", "note": "[Ce(H₂O)₈]³⁺ + C₂H₆O₇P₂²⁻ ⇌ [Ce(C₂H₆O₇P₂)(H₂O)₆]⁺ + 2 H₂O.", "ωB97M-V": 10.6, "PBE0-D3(BJ)": 10.4, "r²SCAN-D4": 9.9}, {"member": "L-aspartate, as C₄H₅NO₄²⁻", "note": "[Ce(H₂O)₈]³⁺ + C₄H₅NO₄²⁻ ⇌ [Ce(C₄H₅NO₄)(H₂O)₆]⁺ + 2 H₂O.", "ωB97M-V": 9.1, "PBE0-D3(BJ)": 9.6, "r²SCAN-D4": 9.7}, {"member": "L-glutamate, as C₅H₇NO₄²⁻", "note": "[Ce(H₂O)₈]³⁺ + C₅H₇NO₄²⁻ ⇌ [Ce(C₅H₇NO₄)(H₂O)₅]⁺ + 3 H₂O.", "ωB97M-V": 8.3, "PBE0-D3(BJ)": 10.7, "r²SCAN-D4": 9.4}, {"member": "L-malate, as C₄H₄O₅²⁻", "note": "[Ce(H₂O)₈]³⁺ + C₄H₄O₅²⁻ ⇌ [Ce(C₄H₄O₅)(H₂O)₆]⁺ + 2 H₂O.", "ωB97M-V": 10.3, "PBE0-D3(BJ)": 9.6, "r²SCAN-D4": 10.9}, {"member": "L-tartrate, as C₄H₄O₆²⁻", "note": "[Ce(H₂O)₈]³⁺ + C₄H₄O₆²⁻ ⇌ [Ce(C₄H₄O₆)(H₂O)₆]⁺ + 2 H₂O.", "ωB97M-V": 3.5, "PBE0-D3(BJ)": 4.6, "r²SCAN-D4": 4.8}, {"member": "carbonate, as CO₃²⁻", "note": "[Ce(H₂O)₈]³⁺ + CO₃²⁻ ⇌ [Ce(CO₃)(H₂O)₇]⁺ + H₂O.", "ωB97M-V": 10.5, "PBE0-D3(BJ)": 10.0, "r²SCAN-D4": 10.8}, {"member": "catecholate, as C₆H₄O₂²⁻", "note": "[Ce(H₂O)₈]³⁺ + C₆H₄O₂²⁻ ⇌ [Ce(C₆H₄O₂)(H₂O)₆]⁺ + 2 H₂O.", "ωB97M-V": 14.2, "PBE0-D3(BJ)": 14.4, "r²SCAN-D4": 13.9}, {"member": "dipicolinate, as C₇H₃NO₄²⁻", "note": "[Ce(H₂O)₈]³⁺ + C₇H₃NO₄²⁻ ⇌ [Ce(C₇H₃NO₄)(H₂O)₆]⁺ + 2 H₂O. Its record lists a doubt.", "ωB97M-V": 13.9, "PBE0-D3(BJ)": 14.0, "r²SCAN-D4": 14.9}, {"member": "iminodiacetate, as C₄H₅NO₄²⁻", "note": "[Ce(H₂O)₈]³⁺ + C₄H₅NO₄²⁻ ⇌ [Ce(C₄H₅NO₄)(H₂O)₆]⁺ + 2 H₂O. Its record lists a doubt.", "ωB97M-V": 8.9, "PBE0-D3(BJ)": 8.6, "r²SCAN-D4": 9.5}, {"member": "maleate, as C₄H₂O₄²⁻", "note": "[Ce(H₂O)₈]³⁺ + C₄H₂O₄²⁻ ⇌ [Ce(C₄H₂O₄)(H₂O)₈]⁺.", "ωB97M-V": 4.6, "PBE0-D3(BJ)": 3.3, "r²SCAN-D4": 4.4}, {"member": "malonate, as C₃H₂O₄²⁻", "note": "[Ce(H₂O)₈]³⁺ + C₃H₂O₄²⁻ ⇌ [Ce(C₃H₂O₄)(H₂O)₈]⁺.", "ωB97M-V": 4.1, "PBE0-D3(BJ)": 3.1, "r²SCAN-D4": 4.7}, {"member": "oxalate, as C₂O₄²⁻", "note": "[Ce(H₂O)₈]³⁺ + C₂O₄²⁻ ⇌ [Ce(C₂O₄)(H₂O)₇]⁺ + H₂O.", "ωB97M-V": 7.9, "PBE0-D3(BJ)": 6.9, "r²SCAN-D4": 8.3}, {"member": "phosphate, as HPO₄²⁻", "note": "[Ce(H₂O)₈]³⁺ + HPO₄²⁻ ⇌ [Ce(HPO₄)(H₂O)₈]⁺.", "ωB97M-V": 5.6, "PBE0-D3(BJ)": 4.2, "r²SCAN-D4": 5.9}, {"member": "phthalate, as C₈H₄O₄²⁻", "note": "[Ce(H₂O)₈]³⁺ + C₈H₄O₄²⁻ ⇌ [Ce(C₈H₄O₄)(H₂O)₈]⁺.", "ωB97M-V": 7.5, "PBE0-D3(BJ)": 6.1, "r²SCAN-D4": 7.6}, {"member": "pyrophosphate, as H₂P₂O₇²⁻", "note": "[Ce(H₂O)₈]³⁺ + H₂P₂O₇²⁻ ⇌ [Ce(H₂P₂O₇)(H₂O)₇]⁺ + H₂O.", "ωB97M-V": 4.3, "PBE0-D3(BJ)": 3.5, "r²SCAN-D4": 3.8}, {"member": "salicylate, as C₇H₄O₃²⁻", "note": "[Ce(H₂O)₈]³⁺ + C₇H₄O₃²⁻ ⇌ [Ce(C₇H₄O₃)(H₂O)₆]⁺ + 2 H₂O.", "ωB97M-V": 10.4, "PBE0-D3(BJ)": 11.6, "r²SCAN-D4": 11.1}, {"member": "succinate, as C₄H₄O₄²⁻", "note": "[Ce(H₂O)₈]³⁺ + C₄H₄O₄²⁻ ⇌ [Ce(C₄H₄O₄)(H₂O)₈]⁺.", "ωB97M-V": 5.8, "PBE0-D3(BJ)": 5.2, "r²SCAN-D4": 5.7}, {"member": "sulfate, as SO₄²⁻", "note": "[Ce(H₂O)₈]³⁺ + SO₄²⁻ ⇌ [Ce(SO₄)(H₂O)₇]⁺ + H₂O.", "ωB97M-V": 5.1, "PBE0-D3(BJ)": 6.3, "r²SCAN-D4": 6.0}, {"member": "sulfite, as SO₃²⁻", "note": "[Ce(H₂O)₈]³⁺ + SO₃²⁻ ⇌ [Ce(SO₃)(H₂O)₇]⁺ + H₂O.", "ωB97M-V": 5.8, "PBE0-D3(BJ)": 7.0, "r²SCAN-D4": 6.3}], "agreement": {"margin": 0.5, "all methods": {"on_each_member's_sign": {"agree": 19, "disagree": 0}, "on_each_pair's_order": {"agree": 135, "disagree": 10, "too_close_to_tell": 26}}, "PBE0-D3(BJ) against ωB97M-V": {"on_each_member's_sign": {"agree": 19, "disagree": 0}, "on_each_pair's_order": {"agree": 138, "disagree": 9, "too_close_to_tell": 24}, "mean_difference": -0.0684, "mean_absolute_difference_as_percent_of_the_mean_size": 11.4, "mean_absolute_difference_in_changes_between_members_as_percent_of_their_mean_size": 33.4}, "r²SCAN-D4 against ωB97M-V": {"on_each_member's_sign": {"agree": 19, "disagree": 0}, "on_each_pair's_order": {"agree": 143, "disagree": 1, "too_close_to_tell": 27}, "mean_difference": 0.379, "mean_absolute_difference_as_percent_of_the_mean_size": 7.2, "mean_absolute_difference_in_changes_between_members_as_percent_of_their_mean_size": 17.1}}}, {"quantity": "log₁₀ K of binding, with no outer waters", "methods_and_checks": ["Single points in def2-TZVPD and SMD water, with any CCSD(T) in a local approximation (DLPNO) and near its basis limit, on B3LYP-D4's structures and vibrations of the lowest forms that a learned potential proposed, at 25 °C. Each species' form was chosen by ωB97M-V, allowing for outer waters, and so needn't be its lowest without them, or in another method. Against 553 binding constants that were measured, or follow from measured constants, ωB97M-V's values with no outer waters were 9.3 powers of ten off on average (185% of their mean size), with a mean error of +9.3. The other methods' average misses were: PBE0-D3(BJ) 10.0, r²SCAN-D4 10.1, LC-ωPBE-D3(BJ) 10.4, CCSD(T) 9.1 (on 188). Between like-charged cases that differ only in the ion or the ligand, the 2741 changes were off by 121% of their measured mean size, and 93% of the 1754 of a power of ten or more had the right sign. Within one oxidation state, the 2708 changes were off by 120% of their measured mean size, and 93% of the 1736 of a power of ten or more had the right sign. The check of ωB97M-V, whose marks were 2 powers of ten, 50% and 85%, was missed."], "members": [{"member": "1-hydroxyethane-1,1-diphosphonate, as C₂H₆O₇P₂²⁻", "note": "[Ce(H₂O)₈]³⁺ + C₂H₆O₇P₂²⁻ ⇌ [Ce(C₂H₆O₇P₂)(H₂O)₆]⁺ + 2 H₂O.", "ωB97M-V": 15.4, "PBE0-D3(BJ)": 15.4, "r²SCAN-D4": 15.3, "LC-ωPBE-D3(BJ)": 16.0}, {"member": "L-aspartate, as C₄H₅NO₄²⁻", "note": "[Ce(H₂O)₈]³⁺ + C₄H₅NO₄²⁻ ⇌ [Ce(C₄H₅NO₄)(H₂O)₆]⁺ + 2 H₂O.", "ωB97M-V": 17.1, "PBE0-D3(BJ)": 17.1, "r²SCAN-D4": 17.3, "LC-ωPBE-D3(BJ)": 17.4}, {"member": "L-glutamate, as C₅H₇NO₄²⁻", "note": "[Ce(H₂O)₈]³⁺ + C₅H₇NO₄²⁻ ⇌ [Ce(C₅H₇NO₄)(H₂O)₅]⁺ + 3 H₂O.", "ωB97M-V": 18.4, "PBE0-D3(BJ)": 19.4, "r²SCAN-D4": 18.7, "LC-ωPBE-D3(BJ)": 19.7}, {"member": "L-malate, as C₄H₄O₅²⁻", "note": "[Ce(H₂O)₈]³⁺ + C₄H₄O₅²⁻ ⇌ [Ce(C₄H₄O₅)(H₂O)₆]⁺ + 2 H₂O.", "ωB97M-V": 14.2, "PBE0-D3(BJ)": 13.2, "r²SCAN-D4": 14.0, "LC-ωPBE-D3(BJ)": 13.7}, {"member": "L-tartrate, as C₄H₄O₆²⁻", "note": "[Ce(H₂O)₈]³⁺ + C₄H₄O₆²⁻ ⇌ [Ce(C₄H₄O₆)(H₂O)₆]⁺ + 2 H₂O.", "ωB97M-V": 11.1, "PBE0-D3(BJ)": 10.9, "r²SCAN-D4": 11.8, "LC-ωPBE-D3(BJ)": 10.4}, {"member": "carbonate, as CO₃²⁻", "note": "[Ce(H₂O)₈]³⁺ + CO₃²⁻ ⇌ [Ce(CO₃)(H₂O)₇]⁺ + H₂O.", "ωB97M-V": 18.4, "PBE0-D3(BJ)": 18.0, "r²SCAN-D4": 20.2, "LC-ωPBE-D3(BJ)": 17.2}, {"member": "catecholate, as C₆H₄O₂²⁻", "note": "[Ce(H₂O)₈]³⁺ + C₆H₄O₂²⁻ ⇌ [Ce(C₆H₄O₂)(H₂O)₇]⁺ + H₂O.", "ωB97M-V": 24.2, "PBE0-D3(BJ)": 24.1, "r²SCAN-D4": 25.1, "LC-ωPBE-D3(BJ)": 24.0}, {"member": "dipicolinate, as C₇H₃NO₄²⁻", "note": "[Ce(H₂O)₈]³⁺ + C₇H₃NO₄²⁻ ⇌ [Ce(C₇H₃NO₄)(H₂O)₆]⁺ + 2 H₂O. Its record lists a doubt.", "ωB97M-V": 19.7, "PBE0-D3(BJ)": 19.5, "r²SCAN-D4": 20.7, "LC-ωPBE-D3(BJ)": 20.0}, {"member": "iminodiacetate, as C₄H₅NO₄²⁻", "note": "[Ce(H₂O)₈]³⁺ + C₄H₅NO₄²⁻ ⇌ [Ce(C₄H₅NO₄)(H₂O)₆]⁺ + 2 H₂O. Its record lists a doubt.", "ωB97M-V": 17.0, "PBE0-D3(BJ)": 16.8, "r²SCAN-D4": 17.3, "LC-ωPBE-D3(BJ)": 17.3}, {"member": "maleate, as C₄H₂O₄²⁻", "note": "[Ce(H₂O)₈]³⁺ + C₄H₂O₄²⁻ ⇌ [Ce(C₄H₂O₄)(H₂O)₈]⁺.", "ωB97M-V": 11.1, "PBE0-D3(BJ)": 11.0, "r²SCAN-D4": 12.9, "LC-ωPBE-D3(BJ)": 9.6}, {"member": "malonate, as C₃H₂O₄²⁻", "note": "[Ce(H₂O)₈]³⁺ + C₃H₂O₄²⁻ ⇌ [Ce(C₃H₂O₄)(H₂O)₈]⁺.", "ωB97M-V": 11.1, "PBE0-D3(BJ)": 11.0, "r²SCAN-D4": 12.9, "LC-ωPBE-D3(BJ)": 9.5}, {"member": "oxalate, as C₂O₄²⁻", "note": "[Ce(H₂O)₈]³⁺ + C₂O₄²⁻ ⇌ [Ce(C₂O₄)(H₂O)₇]⁺ + H₂O.", "ωB97M-V": 14.2, "PBE0-D3(BJ)": 13.0, "r²SCAN-D4": 15.1, "LC-ωPBE-D3(BJ)": 13.0}, {"member": "phosphate, as HPO₄²⁻", "note": "[Ce(H₂O)₈]³⁺ + HPO₄²⁻ ⇌ [Ce(HPO₄)(H₂O)₈]⁺.", "ωB97M-V": 13.9, "PBE0-D3(BJ)": 14.1, "r²SCAN-D4": 15.9, "LC-ωPBE-D3(BJ)": 12.9}, {"member": "phthalate, as C₈H₄O₄²⁻", "note": "[Ce(H₂O)₈]³⁺ + C₈H₄O₄²⁻ ⇌ [Ce(C₈H₄O₄)(H₂O)₈]⁺.", "ωB97M-V": 12.2, "PBE0-D3(BJ)": 12.2, "r²SCAN-D4": 14.2, "LC-ωPBE-D3(BJ)": 10.4}, {"member": "pyrophosphate, as H₂P₂O₇²⁻", "note": "[Ce(H₂O)₈]³⁺ + H₂P₂O₇²⁻ ⇌ [Ce(H₂P₂O₇)(H₂O)₇]⁺ + H₂O.", "ωB97M-V": 14.3, "PBE0-D3(BJ)": 14.2, "r²SCAN-D4": 15.0, "LC-ωPBE-D3(BJ)": 13.7}, {"member": "salicylate, as C₇H₄O₃²⁻", "note": "[Ce(H₂O)₈]³⁺ + C₇H₄O₃²⁻ ⇌ [Ce(C₇H₄O₃)(H₂O)₆]⁺ + 2 H₂O.", "ωB97M-V": 19.3, "PBE0-D3(BJ)": 20.1, "r²SCAN-D4": 20.4, "LC-ωPBE-D3(BJ)": 19.7}, {"member": "succinate, as C₄H₄O₄²⁻", "note": "[Ce(H₂O)₈]³⁺ + C₄H₄O₄²⁻ ⇌ [Ce(C₄H₄O₄)(H₂O)₈]⁺.", "ωB97M-V": 14.3, "PBE0-D3(BJ)": 14.0, "r²SCAN-D4": 16.4, "LC-ωPBE-D3(BJ)": 12.5}, {"member": "sulfate, as SO₄²⁻", "note": "[Ce(H₂O)₈]³⁺ + SO₄²⁻ ⇌ [Ce(SO₄)(H₂O)₇]⁺ + H₂O.", "ωB97M-V": 10.6, "PBE0-D3(BJ)": 11.7, "r²SCAN-D4": 12.1, "LC-ωPBE-D3(BJ)": 10.7}, {"member": "sulfite, as SO₃²⁻", "note": "[Ce(H₂O)₈]³⁺ + SO₃²⁻ ⇌ [Ce(SO₃)(H₂O)₇]⁺ + H₂O.", "ωB97M-V": 16.9, "PBE0-D3(BJ)": 16.7, "r²SCAN-D4": 18.3, "LC-ωPBE-D3(BJ)": 16.3}], "agreement": {"margin": 0.5, "all methods": {"on_each_member's_sign": {"agree": 19, "disagree": 0}, "on_each_pair's_order": {"agree": 135, "disagree": 14, "too_close_to_tell": 22}}, "PBE0-D3(BJ) against ωB97M-V": {"on_each_member's_sign": {"agree": 19, "disagree": 0}, "on_each_pair's_order": {"agree": 148, "disagree": 0, "too_close_to_tell": 23}, "mean_difference": -0.0526, "mean_absolute_difference_as_percent_of_the_mean_size": 2.5, "mean_absolute_difference_in_changes_between_members_as_percent_of_their_mean_size": 14.4}, "r²SCAN-D4 against ωB97M-V": {"on_each_member's_sign": {"agree": 19, "disagree": 0}, "on_each_pair's_order": {"agree": 142, "disagree": 2, "too_close_to_tell": 27}, "mean_difference": 1.06, "mean_absolute_difference_as_percent_of_the_mean_size": 7.1, "mean_absolute_difference_in_changes_between_members_as_percent_of_their_mean_size": 21.2}, "LC-ωPBE-D3(BJ) against ωB97M-V": {"on_each_member's_sign": {"agree": 19, "disagree": 0}, "on_each_pair's_order": {"agree": 143, "disagree": 0, "too_close_to_tell": 28}, "mean_difference": -0.495, "mean_absolute_difference_as_percent_of_the_mean_size": 5.5, "mean_absolute_difference_in_changes_between_members_as_percent_of_their_mean_size": 25.6}}}, {"quantity": "the product's shortest bond from the centre to that ligand, in Å", "methods_and_checks": ["B3LYP-D4 in C-PCM water, with no outer waters. Each species' form was chosen by ωB97M-V, allowing for outer waters, and so needn't be its lowest without them, or in another method."], "members": [{"member": "1-hydroxyethane-1,1-diphosphonate, as C₂H₆O₇P₂²⁻", "note": "In [Ce(C₂H₆O₇P₂)(H₂O)₆]⁺.", "B3LYP-D4": 2.451}, {"member": "L-aspartate, as C₄H₅NO₄²⁻", "note": "In [Ce(C₄H₅NO₄)(H₂O)₆]⁺.", "B3LYP-D4": 2.419}, {"member": "L-glutamate, as C₅H₇NO₄²⁻", "note": "In [Ce(C₅H₇NO₄)(H₂O)₅]⁺.", "B3LYP-D4": 2.413}, {"member": "L-malate, as C₄H₄O₅²⁻", "note": "In [Ce(C₄H₄O₅)(H₂O)₆]⁺.", "B3LYP-D4": 2.446}, {"member": "L-tartrate, as C₄H₄O₆²⁻", "note": "In [Ce(C₄H₄O₆)(H₂O)₆]⁺.", "B3LYP-D4": 2.442}, {"member": "carbonate, as CO₃²⁻", "note": "In [Ce(CO₃)(H₂O)₇]⁺.", "B3LYP-D4": 2.428}, {"member": "catecholate, as C₆H₄O₂²⁻", "note": "In [Ce(C₆H₄O₂)(H₂O)₇]⁺.", "B3LYP-D4": 2.397}, {"member": "dipicolinate, as C₇H₃NO₄²⁻", "note": "In [Ce(C₇H₃NO₄)(H₂O)₆]⁺.", "B3LYP-D4": 2.461}, {"member": "iminodiacetate, as C₄H₅NO₄²⁻", "note": "In [Ce(C₄H₅NO₄)(H₂O)₆]⁺.", "B3LYP-D4": 2.435}, {"member": "maleate, as C₄H₂O₄²⁻", "note": "In [Ce(C₄H₂O₄)(H₂O)₈]⁺.", "B3LYP-D4": 2.446}, {"member": "malonate, as C₃H₂O₄²⁻", "note": "In [Ce(C₃H₂O₄)(H₂O)₈]⁺.", "B3LYP-D4": 2.474}, {"member": "oxalate, as C₂O₄²⁻", "note": "In [Ce(C₂O₄)(H₂O)₇]⁺.", "B3LYP-D4": 2.449}, {"member": "phosphate, as HPO₄²⁻", "note": "In [Ce(HPO₄)(H₂O)₈]⁺.", "B3LYP-D4": 2.423}, {"member": "phthalate, as C₈H₄O₄²⁻", "note": "In [Ce(C₈H₄O₄)(H₂O)₈]⁺.", "B3LYP-D4": 2.439}, {"member": "pyrophosphate, as H₂P₂O₇²⁻", "note": "In [Ce(H₂P₂O₇)(H₂O)₇]⁺.", "B3LYP-D4": 2.473}, {"member": "salicylate, as C₇H₄O₃²⁻", "note": "In [Ce(C₇H₄O₃)(H₂O)₆]⁺.", "B3LYP-D4": 2.294}, {"member": "succinate, as C₄H₄O₄²⁻", "note": "In [Ce(C₄H₄O₄)(H₂O)₈]⁺.", "B3LYP-D4": 2.431}, {"member": "sulfate, as SO₄²⁻", "note": "In [Ce(SO₄)(H₂O)₇]⁺.", "B3LYP-D4": 2.397}, {"member": "sulfite, as SO₃²⁻", "note": "In [Ce(SO₃)(H₂O)₇]⁺.", "B3LYP-D4": 2.461}]}]}